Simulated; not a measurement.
{"formula": "RuAsTe", "space_group": "P2_1/c", "property": "point defect", "of": {"defect": "Te vacancy"}, "method": {"name": "HSE06 supercell at one k-point, with the atoms held where r²SCAN left them after a search in PBEsol, and corrected for its size", "program": "VASP 6.6.1, with our DFT code for the band gap and the permittivities, and pydefect 0.10.1 for the correction", "known_error": "Seven anion vacancies' levels were 0.5 eV from measured ones on average."}, "notes": ["Charges from +2 to −4 were calculated, in a supercell of 48 atoms whose images lie 9.5 Å apart. There, at one mean-value k-point, away from Γ, VASP relaxed 22 defect structures with PBEsol, and then, with r²SCAN, the best at each charge that the defect held. A relaxation stops, often at its first step in the second functional, once it is predicted to gain under 4 meV more in the first or 8 meV in the second, and that gain is counted. One that runs out of steps may have up to 50 meV left. The size correction (after Kumagai and Oba) uses a static permittivity of 23 to 28 by axis.", "Each charge's spin was chosen at a k-point that splits degenerate levels, and in PBEsol unless another came close there, so a higher one may be the true one."], "caution": "Some of these results are doubtful; see the notes after them.", "structure": {"cell": {"a": 6.396, "b": 6.327, "c": 6.439, "beta": 113.39}, "sites": [["Ru", "4e", 0.215, 0.009, 0.2056], ["As", "4e", 0.1462, 0.1436, 0.8309], ["Te", "4e", 0.344, 0.6247, 0.134]], "relaxed_in": "r²SCAN", "starting_structure": "a calculated one from the Materials Project"}, "values": {"host_band_gap_eV": 1.64, "stable_charges": [2, 1, 0, -1, -2], "further_charges_may_be_stable": true, "transition_levels": [{"charges": "+2/+1", "above_valence_band_eV": 0.51, "below_conduction_band_eV": 1.13}, {"charges": "+1/0", "above_valence_band_eV": 0.79, "below_conduction_band_eV": 0.85}, {"charges": "0/-1", "above_valence_band_eV": 1.12, "below_conduction_band_eV": 0.52}, {"charges": "-1/-2", "above_valence_band_eV": null, "below_conduction_band_eV": null}]}, "ground_state": {"method": "r²SCAN", "program": "our DFT code", "energy_above_hull_meV_per_atom": 0, "magnetic_order": "none"}, "notes_on_the_results": {"notes": ["VASP then ran HSE06 on seven of the defect's structures and on the perfect cell, with the atoms held. Those are the states that were stable in r²SCAN or might become so, and the hybrid hasn't tested any other charge. The valence-band top is the perfect cell's highest level, moved by r²SCAN's step from its k-point to the true top, and the gap of 1.6 eV is HSE06's by our DFT code. These values leave out spin–orbit coupling, which narrows the ground state's gap by 0.04 eV.", "A carrier is widely spread in the hybrid. In so small a cell its exchange with itself and the size correction then make its level too deep, so that isn't settled.", "A charge of −3 isn't counted, since its last carriers are probably the band's own, which only so small a cell holds near the defect.", "As the Fermi level rises through the gap, the defect's charge seems to go from +2 to +1, then 0, then −1, then −2, then −3. (+2/+1) lies 0.51 eV above the valence-band top and 1.13 eV below the conduction-band bottom. (+1/0) lies 0.79 eV above the valence-band top and 0.85 eV below the conduction-band bottom. (0/−1) lies 1.12 eV above the valence-band top and 0.52 eV below the conduction-band bottom. (−1/−2) isn't settled, and came out 1.26 eV above the valence-band top and 0.38 eV below the conduction-band bottom. (−2/−3) isn't settled, and came out 1.54 eV above the valence-band top and 0.10 eV below the conduction-band bottom.", "Counting from the valence-band top, the study from r²SCAN's energies, in the same gap, has (+2/+1) at 0.55 eV; (+1/0) at 0.77 eV; (0/−2) at 1.34 eV. Not all of that study's levels are settled.", "At a charge of 0, its 3 nearest Ru (at first 2.67 to 2.69 Å away) move about 0.05 Å outwards, and its nearest As (at first 2.71 Å away) moves about 0.2 Å outwards. At a charge of −1, with one unpaired electron and 53% of the atoms' spin on one Ru, its 3 nearest Ru (at first 2.67 to 2.69 Å away) move about 0.05 Å outwards, and its nearest As (at first 2.71 Å away) moves about 0.15 Å outwards. At a charge of +1, with one unpaired electron and 55% of the atoms' spin on two Ru, its 3 nearest Ru (at first 2.67 to 2.69 Å away) move about 0.05 Å outwards, and its nearest As (at first 2.71 Å away) moves about 0.25 Å outwards. At a charge of −2, with two unpaired electrons and 49% of the atoms' spin on two Ru, its 3 nearest Ru (at first 2.67 to 2.69 Å away) move about 0.05 Å outwards, and its nearest As (at first 2.71 Å away) moves about 0.15 Å inwards. At a charge of +2, its 3 nearest Ru (at first 2.67 to 2.69 Å away) move about 0.1 Å outwards, and its nearest As (at first 2.71 Å away) moves about 0.3 Å outwards.", "At a charge of −3 a carrier has a wide orbital, which in so small a cell gains up to 0.14 eV too much by exchange with itself, so it may be bound that much less.", "This method has missed carriers that trap themselves on low-spin Co in its oxides, so it may miss one on Ru here, and a level near a band edge may in truth be deeper. That near the conduction-band bottom, and at so high a charge, (−2/−3) may not lie in the gap at all, given the error of the correction for the cell's size.", "The remaining notes are on the crystal's structure and ground state.", "Without spin–orbit coupling, a narrow gap in r²SCAN of a compound of Sb, Te, Hg or Tl can be too wide as well as too narrow."]}, "run_times": {"this_property": ["Our DFT code, r²SCAN single point (12 atoms, 40 k-points): 11 s on 4 vCPUs (Intel Xeon 6975P-C).", "Our DFT code, HSE06 single point with band energies (12 atoms, 72 k-points, bands at 6 k-points): 6.1 min on 16 vCPUs (Intel Xeon).", "Our DFT code, r²SCAN single point with band energies (12 atoms, 80 k-points, bands at 4 k-points): 11 s on 4 vCPUs (Intel Xeon).", "Our DFT code, r²SCAN DFPT Γ-point phonons, permittivity and Born charges with their ground state (12 atoms, 96 k-points, further k-points of its own for the field's response): 6 s on one H100 GPU.", "pydefect, finite-size charge corrections, 31 runs: 2 to 3 s each on 4 vCPUs, summing to 71 s.", "Its runs, timed or not, include those on the perfect crystal, and the semilocal search for the defect's structures."]}}